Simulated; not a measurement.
{"formula": "Y2TiInN", "space_group": "P4/mmm", "property": "electric field gradients and quadrupole couplings", "method": {"name": "r²SCAN", "program": "dft", "known_error": "In our tests on 74 crystals, none a known magnet or with a U, 83 quadrupole couplings lay typically 10% from the measured ones, but small ones can be far off, and in four salts with nearly degenerate d orbitals Fe's Mössbauer splittings were mostly 1.6 to 3 times too large."}, "notes": ["The gradients are for atoms at rest. Vzz is the tensor's principal value of largest size. A coupling is the size of eQVzz/h, for the isotope's tabulated quadrupole moment Q (Stone, IAEA, INDC(NDS)-0833, 2021).", "Spin–orbit coupling is left out, which can move the gradients at and beside In. In our tests it moved some heavy elements' by next to nothing, and Bi's in Bi₂Se₃ by over half.", "The gradients are those of the magnetic state, whose order, uneven filling of the orbitals or slight distortion can give a site a gradient or an asymmetry that the structure's symmetry forbids. Where it makes a site's atoms differ, the largest is given. An NQR line leaves out the hyperfine field of that order, which would split it.", "The remaining notes are on the crystal's structure and ground state.", "r²SCAN can give a metal moments that are too large, or that the real one lacks, and can choose the wrong order."], "caution": "Some of these results are doubtful; see the notes after them.", "values": {"sites": {"Y": {"Vzz_1e21_V_per_m2": -8.91, "asymmetry": 0.36}, "Ti": {"Vzz_1e21_V_per_m2": -10.8, "asymmetry": 0.0, "isotope": "49Ti", "quadrupole_coupling_size_MHz": 64.2, "highest_NQR_line_MHz": 13.8}, "In": {"Vzz_1e21_V_per_m2": -5.11, "asymmetry": 0.0, "Vzz_axis": "along c", "isotope": "115In", "quadrupole_coupling_size_MHz": 95.4, "highest_NQR_line_MHz": 15.9}, "N": {"Vzz_1e21_V_per_m2": -2.37, "asymmetry": 0.0, "isotope": "14N", "quadrupole_coupling_size_MHz": 1.17, "highest_NQR_line_MHz": 0.878}}}, "structure": {"cell": {"a": 4.916, "c": 4.148}, "sites": [["Y", "2e", 0, 0.5, 0.5], ["Ti", "1a", 0, 0, 0], ["In", "1c", 0.5, 0.5, 0], ["N", "1b", 0, 0, 0.5]], "relaxed_in": "r²SCAN", "starting_structure": "a calculated one from the Alexandria database"}, "ground_state": {"method": "r²SCAN", "program": "dft", "energy_above_hull_meV_per_atom": 66, "magnetic_order": "ferromagnetic"}, "notes_on_the_results": {"notes": ["By Löwdin's projections, In's p orbital along the axis of Vzz holds 0.90 electrons, and the two across it 0.92 each on average. These counts move charge from anions to cations, so they compare only between sites with like neighbours, and to about 0.03 electron. In our tests an imbalance of under 0.2 electron followed the gradient poorly.", "At Y, Ti and N, a coarser mesh of k-points may change the gradient by up to a quarter, or by 0.04 × 10²¹ V/m² where it is small."]}, "run_times": {"this_property": ["r²SCAN single point with electric field gradients (5 atoms, 3,920 k-points, spin-polarised): 23 s on 16 vCPUs (AMD EPYC).", "r²SCAN single point with electric field gradients (5 atoms, 1,782 k-points, spin-polarised): 67 s on 4 vCPUs (Intel Xeon).", "r²SCAN single point (5 atoms, 800 k-points, spin-polarised): 62 s on 4 vCPUs (Intel Xeon).", "Together these used 15 vCPU-minutes."]}}